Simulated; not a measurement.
{"material": "amorphous Si₆₆B₃₄ oxynitride with 5% N", "family": "silicate glasses and oxynitrides", "design": {"base": "Si", "second": "B", "second_percent": 34, "third": null, "third_percent": 0, "fourth": null, "fourth_percent": 0, "nitrogen": 5}, "nominal_atomic_percent": {"B": 12.21, "N": 3.2, "O": 60.89, "Si": 23.7}, "method": "One cell of this glass, which learned potentials quenched from the melt and DFT then relaxed. One cell's values scatter about the glass's. Springs kept the hot anions from pairing. So fast a quench leaves more disorder than a real glass has, and the composition may really crystallise or unmix. VASP then calculated the cells in r²SCAN+rVV10 at one k-point, without spin. A cell counts as relaxed if no force is over 0.15 eV/Å. A learned potential proposes how the ions follow a strain or a field, and directions in which it slides are pinned. That can leave one cell's modulus a fifth too high. The moduli are Voigt's averages, an upper bound. Neighbours are counted within 1.32 times the cation's usual distance to its three nearest anions, and their means are over the cations. The mean bond length averages each kind of bond's median. The formation energy is from the elements' crystals and molecules, whose runs had their own cutoff and k-meshes, with no correction. The electrons' responses are plain r²SCAN's. The spectrum is of independent electrons on a finer mesh, with the empty bands raised by HSE06's shift. Tauc's line is fitted where α is 30,000 to 200,000 per cm, and no gap is given where it ends well below the cells' lowest transitions. The index is at 633 nm, from ε∞ in a finite field, with that spectrum's dispersion.", "check_against_measurements": {"summary": "Against measurements on dense films and bulk glasses of oxides and oxynitrides, this method's mean error, and its root-mean-square error in a change, were: density 1% low and 5% (45 cases); Young's modulus 18% low and 21% (29 cases); index 1% high and 3% (34 cases); dielectric constant κ 3% low and 37% (76 cases); Tauc gap 13% low and 23% (31 cases, and 1 with no value). Over amorphous materials of all sorts, they were 1% high and 2% for 50 bond lengths, and 1% high and 13% for 53 coordination numbers. No formation energy or thermal conductivity was compared.", "properties": {"density": {"bar": "met", "least_change_taken_as_resolved": "12%"}, "Young's modulus": {"bar": "missed, with an error in a change of 21% (23% among films), against a bar of 11% and 64% for predicting no change", "least_change_taken_as_resolved": "26%"}, "refractive index": {"bar": "missed, with an error in a change of 4.1% among films, against a bar of 3.5% and 19% for predicting no change", "least_change_taken_as_resolved": "7%"}, "dielectric constant κ": {"bar": "missed, with an error in a change of 37% (45% among films), against a bar of 15% and 90% for predicting no change", "least_change_taken_as_resolved": "57%"}, "Tauc gap": {"bar": "missed, with an error in a change of 23%, against a bar of 9% and 39% for predicting no change", "least_change_taken_as_resolved": "26%"}, "mean bond length": {"bar": "missed, with an error in a change of 2.7% among films, against a bar of 2% and 22% for predicting no change", "least_change_taken_as_resolved": "4%"}, "mean coordination number": {"bar": "missed, with an error in a change of 13% (15% among films), against a bar of 10% and 69% for predicting no change", "least_change_taken_as_resolved": "17%"}}}, "caution": "Some of these results are doubtful; see the notes after them.", "atoms_in_the_cell": {"B": 13, "N": 3, "O": 63, "Si": 24}, "density_g_per_cm3": 2.059, "youngs_modulus_gpa": 42.749, "mean_coordination": 3.649, "mean_bond_length_angstrom": 1.556, "formation_energy_ev_per_atom": -2.717, "bulk_modulus_gpa": 24.269, "shear_modulus_gpa": 17.717, "failures": [], "structure_from_the_learned_potential": {"cubic_cell_side_angstrom": 11.533, "positions_angstrom": {"B": [[8.232, 7.972, 10.386], [0.307, 1.495, 2.217], [2.581, 2.298, 3.026], [0.367, 4.274, 9.696], [11.075, 7.422, 3.306], [0.381, 11.012, 10.304], [9.121, 4.617, 6.831], [6.655, 2.673, 1.383], [2.294, 9.5, 10.989], [8.074, 9.574, 2.83], [6.374, 7.972, 8.665], [1.619, 0.239, 4.021], [4.782, 11.52, 0.222]], "N": [[7.982, 5.444, 7.302], [1.439, 1.366, 3.117], [7.182, 8.189, 7.459]], "O": [[2.904, 11.434, 4.383], [0.372, 2.279, 1.089], [11.121, 3.351, 10.279], [1.786, 3.71, 6.243], [9.418, 2.111, 0.055], [1.872, 8.726, 0.502], [9.366, 8.137, 9.64], [8.761, 3.297, 7.084], [10.564, 6.226, 3.644], [1.557, 8.804, 5.902], [9.046, 11.174, 0.656], [3.405, 9.087, 10.318], [0.257, 4.442, 8.339], [4.033, 4.756, 5.506], [5.192, 1.046, 8.887], [4.136, 1.183, 0.031], [5.822, 8.285, 1.384], [2.45, 7.929, 8.263], [9.35, 9.894, 7.701], [8.075, 8.202, 2.734], [1.662, 10.667, 10.655], [11.459, 0.743, 10.535], [3.999, 2.37, 6.764], [1.284, 4.972, 10.445], [8.662, 7.185, 5.403], [1.279, 6.261, 6.716], [4.606, 9.504, 3.529], [10.052, 5.007, 5.92], [4.827, 10.542, 6.056], [7.035, 1.422, 0.978], [11.123, 8.423, 4.259], [6.827, 10.51, 8.485], [11.379, 8.201, 7.867], [5.618, 0.321, 4.258], [1.751, 9.168, 3.119], [10.671, 0.819, 2.462], [6.452, 3.847, 5.721], [11.12, 10.111, 9.659], [9.243, 10.23, 3.078], [5.025, 7.864, 8.585], [7.696, 0.762, 10.106], [7.509, 10.536, 5.939], [11.357, 10.099, 1.416], [8.316, 7.919, 0.208], [6.069, 6.46, 5.697], [5.738, 4.997, 3.483], [6.389, 1.246, 6.646], [3.027, 2.784, 1.834], [0.613, 10.96, 4.508], [3.534, 6.411, 10.241], [3.179, 2.677, 4.2], [2.842, 4.722, 8.406], [8.316, 5.076, 3.893], [6.949, 10.285, 2.544], [3.539, 3.743, 10.886], [5.465, 3.218, 1.013], [7.49, 3.412, 2.149], [4.587, 10.793, 1.367], [5.595, 10.944, 10.819], [6.961, 7.831, 9.888], [0.048, 7.56, 2.049], [7.229, 5.98, 1.584], [6.136, 3.321, 8.195]], "Si": [[3.619, 7.793, 9.371], [10.999, 2.109, 11.273], [7.771, 9.784, 7.365], [6.191, 11.462, 5.752], [5.33, 2.018, 7.61], [10.073, 10.963, 1.913], [1.534, 4.814, 7.401], [4.001, 2.719, 0.539], [7.218, 3.904, 7.155], [7.464, 6.858, 6.464], [0.901, 9.347, 4.52], [5.558, 5.05, 5.084], [5.477, 9.682, 2.16], [9.419, 5.915, 4.711], [8.297, 0.963, 0.068], [7.304, 7.573, 1.433], [7.19, 4.875, 2.761], [6.328, 0.082, 9.546], [4.353, 10.787, 4.493], [2.86, 4.953, 10.029], [10.318, 9.079, 8.722], [1.269, 7.815, 7.178], [0.887, 8.915, 1.751], [3.255, 3.336, 5.669]]}}, "structure_relaxed_by_dft": {"cubic_cell_side_angstrom": 11.457, "positions_angstrom": {"B": [[8.229, 7.982, 10.357], [0.228, 1.548, 2.255], [2.525, 2.301, 3.006], [0.321, 4.324, 9.66], [11.045, 7.299, 3.25], [0.43, 11.054, 10.261], [9.099, 4.518, 6.809], [6.577, 2.595, 1.385], [2.32, 9.462, 10.874], [8.015, 9.45, 2.836], [6.399, 7.939, 8.594], [1.555, 0.25, 4.003], [4.734, 11.407, 0.221]], "N": [[7.972, 5.382, 7.263], [1.373, 1.391, 3.13], [7.223, 8.135, 7.394]], "O": [[2.843, 11.356, 4.359], [0.254, 2.424, 1.196], [10.975, 3.45, 10.283], [1.721, 3.7, 6.177], [9.297, 2.102, 0.066], [1.87, 8.661, 0.434], [9.371, 8.197, 9.639], [8.696, 3.206, 7.086], [10.558, 6.089, 3.59], [1.587, 8.776, 5.847], [8.964, 11.058, 0.617], [3.442, 9.054, 10.214], [0.202, 4.453, 8.295], [3.988, 4.76, 5.488], [5.103, 1.005, 8.82], [4.085, 1.143, 0.031], [5.765, 8.16, 1.389], [2.481, 7.856, 8.193], [9.323, 9.906, 7.633], [7.988, 8.07, 2.782], [1.707, 10.644, 10.559], [0.028, 0.866, 10.565], [3.933, 2.365, 6.724], [1.269, 5.02, 10.374], [8.706, 7.089, 5.364], [1.219, 6.252, 6.649], [4.55, 9.399, 3.535], [10.033, 4.871, 5.881], [4.785, 10.485, 6.033], [6.933, 1.342, 0.965], [11.087, 8.29, 4.218], [6.77, 10.429, 8.387], [11.359, 8.238, 7.855], [5.545, 0.326, 4.205], [1.746, 9.111, 3.057], [10.547, 0.803, 2.439], [6.396, 3.815, 5.712], [11.045, 10.218, 9.592], [9.196, 10.094, 3.041], [5.057, 7.791, 8.493], [7.624, 0.757, 10.004], [7.468, 10.478, 5.846], [11.29, 10.03, 1.361], [8.289, 7.872, 0.256], [6.081, 6.428, 5.642], [5.699, 4.944, 3.459], [6.337, 1.255, 6.601], [2.955, 2.759, 1.797], [0.555, 10.872, 4.46], [3.57, 6.367, 10.165], [3.161, 2.681, 4.16], [2.787, 4.705, 8.326], [8.278, 4.985, 3.878], [6.891, 10.165, 2.537], [3.489, 3.697, 10.781], [5.406, 3.177, 1.006], [7.426, 3.299, 2.173], [4.527, 10.665, 1.357], [5.56, 10.835, 10.747], [6.966, 7.851, 9.834], [0.063, 7.475, 1.984], [7.214, 5.866, 1.55], [6.068, 3.3, 8.18]], "Si": [[3.659, 7.745, 9.289], [10.885, 2.198, 11.264], [7.755, 9.741, 7.277], [6.143, 11.404, 5.692], [5.261, 2.008, 7.569], [9.993, 10.863, 1.877], [1.47, 4.805, 7.334], [3.943, 2.685, 0.52], [7.175, 3.861, 7.145], [7.485, 6.799, 6.41], [0.899, 9.271, 4.463], [5.521, 5.025, 5.061], [5.415, 9.56, 2.16], [9.419, 5.792, 4.672], [8.209, 0.927, 0.051], [7.258, 7.465, 1.445], [7.152, 4.782, 2.75], [6.261, 0.054, 9.461], [4.288, 10.704, 4.472], [2.84, 4.938, 9.951], [10.292, 9.131, 8.684], [1.287, 7.801, 7.127], [0.891, 8.841, 1.687], [3.204, 3.339, 5.627]]}}, "notes_on_the_results": {"known_limit": "Over the 6 cells of amorphous Si₆₆B₃₄ oxynitride with 5% N, 4 of the 74 B atoms have only two neighbours. The learned potential's fast quench often leaves such atoms, so boron's coordination here, and the properties that depend on it, needn't be a real glass's."}, "run_times": ["melt and quench on the learned potential PET-MAD-S 1.6 (with VASP's single points, to correct its pressure), 6 runs (98 to 103 atoms): 6,186 to 8,020 s each on 4 vCPUs (AMD EPYC).", "r²SCAN+rVV10 relaxation in VASP, 6 runs (98 to 103 atoms): 346 to 1,033 s each on 16 vCPUs (AMD EPYC).", "r²SCAN response to a field in VASP, 4 runs (98 to 103 atoms): 1,071 to 2,017 s each on 16 vCPUs (AMD EPYC, Intel Xeon).", "r²SCAN+rVV10 force constants in VASP, 4 runs (98 to 103 atoms): 376 to 825 s each on 16 vCPUs (AMD EPYC, Intel Xeon).", "r²SCAN+rVV10 elastic constants in VASP, 6 runs (98 to 103 atoms): 587 to 1,215 s each on 16 vCPUs (AMD EPYC, Intel Xeon).", "HSE06 levels in VASP, 4 runs (98 to 103 atoms): 77 to 177 s each on 16 vCPUs (AMD EPYC).", "r²SCAN optical spectrum in VASP, 4 runs (98 to 103 atoms): 506 to 832 s each on 16 vCPUs (AMD EPYC).", "r²SCAN response to a field in VASP (again, by damped steps, as the Born charges had missed their sum rule), 3 runs (98 to 103 atoms): 1,675 to 2,417 s each on 16 vCPUs (AMD EPYC, Intel Xeon)."]}